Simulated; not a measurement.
{"formula": "Sc4CTe2Se", "space_group": "P2/m", "property": "plasma frequency and Fermi velocity", "method": {"name": "r²SCAN", "program": "The DFT code and BoltzTraP2 26.3.1", "known_error": "In our tests on 28 metals, its plasma frequencies missed the measured ones by 13% in the median and were mostly too high, most of all in the magnets Fe and FeSn, at 1.7 and 2.6 times the measured."}, "notes": ["BoltzTraP2 interpolated the bands from 882 irreducible k-points. The sums over the Fermi surface are at 300 K, without spin–orbit coupling. The plasma frequency is Drude's, unscreened. All electrons are taken to have one mean free path λ, which isn't calculated. Correlations that make electrons heavier are left out."], "values": {"plasma_frequency_eV": 2.42, "rms_fermi_velocity_1e5_m_per_s": 3.45, "resistivity_times_mean_free_path_1e-16_ohm_m2": 30.6, "lowest_plasma_frequency_eV": 1.72, "highest_plasma_frequency_eV": 2.81, "resistivity_times_mean_free_path_along_best_axis_1e-16_ohm_m2": 24.2, "resistivity_times_mean_free_path_along_worst_axis_1e-16_ohm_m2": 53.3}, "structure": {"cell": {"a": 6.697, "b": 3.771, "c": 6.918, "beta": 108.47}, "sites": [["Sc", "2m", 0.2224, 0, 0.8052], ["Sc", "2n", 0.1982, 0.5, 0.1895], ["C", "1a", 0, 0, 0], ["Te", "1f", 0, 0.5, 0.5], ["Te", "1g", 0.5, 0, 0.5], ["Se", "1e", 0.5, 0.5, 0]], "relaxed_in": "r²SCAN", "starting_structure": "a calculated one from the Alexandria database"}, "ground_state": {"method": "r²SCAN", "program": "dft", "energy_above_hull_meV_per_atom": 53, "magnetic_order": "none"}, "notes_on_the_results": {"notes": ["The plasma frequency is 2.81 eV along b, 2.61 at 2° from the normal to the bc plane and 1.72 at 2° from c, with a root mean square of 2.42. On their own k-mesh, these sums have 0.39 states per eV and atom at the Fermi level.", "The resistivity times λ is 24.2 × 10⁻¹⁶ Ω m² along b, 26.3 normal to the bc plane and 53.3 along c, with a harmonic mean of 30.6."]}, "run_times": {"this_property": ["r²SCAN single point with band energies, 5 runs (8 atoms, 280 k-points): from 9 s (bands at 126 k-points) to 16 s (bands at 320 k-points) on 16 vCPUs (AMD EPYC), summing to 63 s.", "BoltzTraP2, band interpolation and Boltzmann transport, 3 runs (8 atoms, 2 bands): from 2 s (126 irreducible k-points) to 5 s (882 irreducible k-points) on 4 vCPUs (AMD EPYC), summing to 10 s.", "Together these used 17 vCPU-minutes."]}}